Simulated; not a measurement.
{"material": "amorphous SiO₂/largely crystalline HfO₂ with an oxide layer of 75% Be and 25% Sc", "family": "dipole layers between amorphous silica and largely crystalline hafnia", "design": {"dopant": "Sc", "codopant": "Be", "share": 75}, "added_cations_1e14_per_cm2": {"Be": 5.44, "Sc": 1.81}, "method": "Learned potentials made this structure. NEP89 quenched the two films, and PET-MAD relaxed them, and then, with every mass set to 25 u, melted the middle of the stack at 5000 K, held it at 3200 K for 4.5 ps, cooled it to 1400 K in 9 ps and then to 100 K, and relaxed it. r²SCAN at 500 eV (PAW, Γ point, dipole correction) then relaxed it for up to 12 steps, towards 0.12 eV/Å. Atoms tagged 0 stayed where the potentials put them, and those tagged 2 moved as one body. The undoped stacks' and crystalline oxides' values were calculated beforehand in the DFT code, with the same PAW files. A threshold shift is the vacuum step of a blank, which is the same stack with a layer of HfO₂, less this stack's.", "check_against_measurements": "This method missed its check: for six elements, differences between mean shifts were 0.32 V off, where 0.25 was allowed and predicting no change gives 0.44. That supports a large change's direction, and not its size. The other quantities are unchecked. No measured shift was compared for Be. Measured with Sc alone, in other stacks: −0.05 V for a whole film of its oxide, with fixed charge taken out (Adachi et al., ECS Transactions 11(4), 157, 2007).", "limits": "There is no silicon channel, gate metal or fixed charge, and the layer was put at the interface by hand. The potentials have no explicit long-range electrostatics. PET-MAD's energies favour large dipoles more than r²SCAN's do, so it probably exaggerates differences between layers. The slab's free faces can set its gap. The melt's height is fixed by an assumed volume for each oxide, which the added thickness mostly repeats.", "note": "This is one small glass. Its step scatters from glass to glass by 0.6 to 1.2 V, depending on the layer, so only the mean of many is a prediction. A state's shares are as the DFT code divides it among the atoms, and another division would give other shares.", "zero_of_the_shifts": "The blank only adds HfO₂ to HfO₂, which should shift nothing, yet its vacuum step lies 0.26 ± 0.05 V from that of the stack with no layer, for an unknown cause. So the zero of these shifts is unsure by about that much, and those from the blank were mostly more negative than the measured ones.", "threshold_shift_of_all_cells_V": {"mean": 0.051, "standard_error": 0.065, "cells": 128, "mean_from_the_stack_with_no_layer": 0.316}, "r2SCAN": {"vacuum_step_hafnia_less_silica_eV": -1.665, "slab_gap_eV": 4.312, "highest_filled_state_shares": {"Si": 0.0, "O": 0.91, "Hf": 0.02, "Be": 0.05, "Sc": 0.02}, "lowest_empty_state_shares": {"Si": 0.0, "O": 0.39, "Hf": 0.61, "Be": 0.0, "Sc": 0.0}, "threshold_shift_V": 0.292, "largest_force_left_eV_per_angstrom": 0.077, "dopants": {"Be": {"effective_coordination_number": 2.99, "oxygen_bond_angstrom": 1.546, "share_of_its_oxygens_on_Si": 0.47, "share_of_its_oxygens_on_Hf": 0.47}, "Sc": {"effective_coordination_number": 5.33, "oxygen_bond_angstrom": 2.083, "share_of_its_oxygens_on_Si": 0.18, "share_of_its_oxygens_on_Hf": 0.64}}, "Si_O_Si_bridges": 42, "oxygens_on_one_Si": 11, "O_O_bonds": 0}, "structure_from_the_learned_potentials": {"cell_angstrom": [10.5, 10.5, 28.0], "elements": "Si Si Si O Si O Si O O O O Si Si Si Si O O Si O Si Si O O Si O Si O O Si O O Si O Si O Si Si O Si Si Si O O O O O O O O Si O O O O Si O O O O O O O O O O O O O O O O O O Hf Hf O O O O O O O O O Hf O O O O O O O O Hf O O O Hf O Hf O O Hf O Hf Hf Hf O O O Hf O O Hf Hf O O Hf O O Hf Hf O O O Hf Hf O O Hf Hf O Hf O O O O Hf Hf O O Hf O O O O Be Be Be O Sc O Sc O O Be O O Be O Be", "tags": "10111100011101110101110110100110100001000111000001010100100100000101011121111211211122212221211122121122112222222211222211212111121121211212122111111111111111111", "positions_angstrom": [[1.779, 7.757, 11.01], [4.583, 10.281, 6.252], [5.214, 5.973, 11.029], [0.962, 8.524, 15.066], [9.12, 9.302, 13.327], [8.392, 3.853, 10.204], [7.96, 3.932, 8.638], [3.571, 0.845, 5.494], [2.392, 4.998, 7.756], [0.891, 0.251, 10.429], [5.776, 6.888, 9.806], [7.096, 4.826, 13.111], [2.43, 1.911, 6.011], [2.318, 0.14, 11.166], [4.121, 3.247, 10.422], [3.353, 0.637, 10.07], [4.439, 0.126, 7.855], [1.235, 3.455, 11.69], [9.932, 1.533, 7.511], [9.189, 4.908, 11.144], [10.071, 0.89, 11.072], [4.53, 6.722, 12.301], [4.771, 2.489, 9.033], [2.79, 1.037, 14.137], [4.336, 4.842, 10.28], [3.667, 1.329, 8.657], [2.716, 6.897, 10.0], [2.744, 3.464, 5.583], [8.448, 7.494, 6.809], [9.544, 7.813, 13.15], [1.697, 1.751, 15.158], [3.612, 7.319, 6.539], [1.738, 6.918, 12.413], [7.721, 10.218, 6.071], [0.664, 5.128, 5.89], [2.115, 6.365, 8.588], [6.062, 6.389, 8.278], [0.041, 2.296, 11.703], [2.249, 4.91, 6.132], [8.604, 1.15, 8.364], [9.87, 1.815, 5.907], [2.442, 3.153, 10.611], [0.334, 8.128, 10.397], [8.924, 6.358, 10.407], [9.361, 3.34, 5.569], [0.924, 1.578, 5.442], [7.606, 2.42, 8.179], [9.434, 7.773, 8.087], [8.337, 8.736, 5.769], [9.981, 7.111, 9.44], [4.711, 6.505, 7.418], [4.849, 2.63, 11.674], [7.852, 10.403, 7.683], [9.53, 10.39, 12.249], [9.651, 4.77, 6.313], [9.295, 4.494, 7.886], [0.573, 6.082, 8.908], [6.132, 10.405, 5.726], [3.072, 6.178, 5.483], [8.691, 4.8, 12.706], [4.128, 8.732, 5.953], [7.008, 7.414, 7.503], [8.808, 6.131, 5.979], [6.715, 4.896, 8.267], [2.352, 7.602, 7.549], [3.268, 7.484, 14.379], [8.712, 0.802, 5.327], [2.597, 9.071, 11.468], [2.51, 1.845, 7.638], [8.937, 0.916, 9.928], [6.462, 5.203, 11.686], [0.299, 4.717, 11.216], [8.697, 1.67, 22.599], [3.461, 6.706, 18.539], [8.498, 10.494, 18.455], [4.773, 6.995, 16.926], [4.554, 10.47, 17.102], [8.667, 3.421, 20.645], [1.179, 5.374, 15.31], [8.239, 9.803, 14.472], [1.012, 8.656, 22.673], [4.275, 8.658, 18.962], [7.399, 5.241, 18.298], [4.577, 5.076, 19.009], [4.821, 5.158, 21.129], [8.7, 8.662, 22.609], [8.664, 10.409, 20.653], [2.1, 5.142, 18.725], [5.941, 3.411, 20.833], [3.451, 1.662, 22.611], [8.67, 6.92, 20.643], [4.587, 1.709, 19.033], [0.697, 6.914, 20.844], [3.287, 3.436, 18.527], [9.809, 0.053, 16.896], [9.87, 5.213, 19.022], [3.452, 8.653, 22.599], [7.411, 6.911, 22.225], [1.794, 3.527, 16.93], [10.077, 5.166, 21.13], [3.197, 10.089, 14.603], [7.234, 8.43, 18.57], [7.405, 3.416, 22.225], [3.418, 6.892, 20.651], [8.485, 6.846, 18.557], [3.287, 0.126, 18.603], [10.077, 8.661, 21.142], [3.411, 10.415, 20.654], [3.412, 3.402, 20.645], [3.45, 5.149, 22.605], [10.078, 1.664, 21.137], [1.01, 1.664, 22.667], [1.008, 5.164, 22.663], [7.408, 10.413, 22.233], [5.701, 8.838, 17.308], [9.715, 6.891, 16.908], [0.689, 3.414, 20.847], [2.162, 10.409, 22.242], [6.262, 8.659, 22.657], [0.69, 10.411, 20.859], [8.389, 3.536, 18.474], [5.136, 6.855, 14.902], [6.256, 5.162, 22.654], [9.882, 1.579, 18.971], [8.698, 5.17, 22.596], [0.629, 5.254, 17.332], [2.575, 3.755, 15.02], [6.514, 3.344, 13.57], [6.39, 1.153, 15.061], [2.16, 6.906, 22.236], [0.402, 8.708, 17.067], [1.733, 10.172, 17.438], [4.82, 1.663, 21.135], [9.847, 8.734, 18.915], [6.258, 1.669, 22.658], [7.374, 1.795, 18.486], [7.137, 10.289, 16.94], [4.828, 8.657, 21.132], [0.628, 1.677, 17.268], [5.936, 10.412, 20.848], [5.99, 8.64, 15.312], [2.161, 3.41, 22.234], [5.943, 6.908, 20.834], [4.267, 3.042, 16.812], [1.772, 7.284, 17.555], [9.83, 3.434, 17.08], [3.211, 7.064, 12.922], [2.502, 8.797, 14.767], [5.094, 2.641, 13.118], [6.768, 5.923, 14.231], [5.873, 1.594, 17.083], [3.925, 2.249, 14.124], [0.539, 6.828, 14.084], [6.663, 3.404, 16.222], [2.298, 0.925, 12.568], [6.969, 10.216, 15.271], [1.834, 3.819, 13.144], [4.321, 4.902, 15.156], [5.234, 3.999, 16.096], [2.04, 1.786, 18.718], [6.791, 2.586, 14.912]]}, "structure_after_r2SCAN": {"cell_angstrom": [10.5, 10.5, 28.0], "elements": "Si Si Si O Si O Si O O O O Si Si Si Si O O Si O Si Si O O Si O Si O O Si O O Si O Si O Si Si O Si Si Si O O O O O O O O Si O O O O Si O O O O O O O O O O O O O O O O O O Hf Hf O O O O O O O O O Hf O O O O O O O O Hf O O O Hf O Hf O O Hf O Hf Hf Hf O O O Hf O O Hf Hf O O Hf O O Hf Hf O O O Hf Hf O O Hf Hf O Hf O O O O Hf Hf O O Hf O O O O Be Be Be O Sc O Sc O O Be O O Be O Be", "tags": "10111100011101110101110110100110100001000111000001010100100100000101011121111211211122212221211122121122112222222211222211212111121121211212122111111111111111111", "positions_angstrom": [[1.82, 7.73, 11.028], [4.583, 10.281, 6.252], [5.279, 5.966, 11.023], [1.13, 8.535, 15.057], [9.236, 9.313, 13.318], [8.432, 3.847, 10.195], [7.96, 3.932, 8.638], [3.571, 0.845, 5.494], [2.392, 4.998, 7.756], [0.922, 0.228, 10.446], [5.802, 6.901, 9.803], [7.189, 4.826, 13.077], [2.43, 1.911, 6.011], [2.354, 0.12, 11.172], [4.163, 3.244, 10.42], [3.371, 0.63, 10.069], [4.439, 0.126, 7.855], [1.29, 3.46, 11.675], [9.932, 1.533, 7.511], [9.252, 4.902, 11.116], [10.108, 0.904, 11.057], [4.616, 6.717, 12.3], [4.771, 2.489, 9.033], [2.918, 1.041, 14.121], [4.387, 4.838, 10.293], [3.667, 1.329, 8.657], [2.73, 6.862, 10.002], [2.744, 3.464, 5.583], [8.448, 7.494, 6.809], [9.693, 7.835, 13.124], [1.846, 1.762, 15.16], [3.612, 7.319, 6.539], [1.831, 6.907, 12.444], [7.721, 10.218, 6.071], [0.664, 5.128, 5.89], [2.115, 6.365, 8.588], [6.062, 6.389, 8.278], [0.102, 2.3, 11.696], [2.249, 4.91, 6.132], [8.604, 1.15, 8.364], [9.87, 1.815, 5.907], [2.492, 3.15, 10.602], [0.375, 8.104, 10.412], [8.953, 6.354, 10.404], [9.361, 3.34, 5.569], [0.924, 1.578, 5.442], [7.606, 2.42, 8.179], [9.434, 7.773, 8.087], [8.337, 8.736, 5.769], [9.999, 7.12, 9.438], [4.711, 6.505, 7.418], [4.92, 2.617, 11.647], [7.852, 10.403, 7.683], [9.538, 10.425, 12.239], [9.651, 4.77, 6.313], [9.295, 4.494, 7.886], [0.573, 6.087, 8.885], [6.132, 10.405, 5.726], [3.072, 6.178, 5.483], [8.778, 4.785, 12.682], [4.128, 8.732, 5.953], [7.008, 7.414, 7.503], [8.808, 6.131, 5.979], [6.715, 4.896, 8.267], [2.352, 7.602, 7.549], [3.424, 7.518, 14.374], [8.712, 0.802, 5.327], [2.639, 9.052, 11.462], [2.51, 1.845, 7.638], [8.972, 0.924, 9.92], [6.539, 5.206, 11.662], [0.364, 4.72, 11.18], [8.936, 1.693, 22.583], [3.69, 6.728, 18.53], [8.728, 10.522, 18.435], [4.971, 7.01, 16.9], [4.785, 10.488, 17.08], [8.906, 3.444, 20.628], [1.372, 5.398, 15.29], [8.47, 9.767, 14.56], [1.252, 8.679, 22.656], [4.518, 8.679, 18.946], [7.656, 5.238, 18.278], [4.815, 5.104, 18.988], [5.06, 5.181, 21.113], [8.94, 8.685, 22.592], [8.903, 10.432, 20.636], [2.341, 5.161, 18.717], [6.18, 3.435, 20.816], [3.69, 1.686, 22.595], [8.909, 6.943, 20.627], [4.832, 1.73, 19.018], [0.936, 6.938, 20.827], [3.539, 3.459, 18.502], [10.038, 0.08, 16.898], [10.121, 5.239, 19.007], [3.692, 8.676, 22.583], [7.65, 6.934, 22.209], [2.038, 3.569, 16.909], [10.316, 5.189, 21.114], [3.348, 10.109, 14.606], [7.466, 8.425, 18.536], [7.645, 3.439, 22.209], [3.657, 6.915, 20.635], [8.718, 6.854, 18.535], [3.533, 0.149, 18.583], [10.316, 8.684, 21.126], [3.651, 10.438, 20.638], [3.652, 3.426, 20.629], [3.69, 5.172, 22.589], [10.317, 1.687, 21.121], [1.249, 1.687, 22.651], [1.247, 5.187, 22.647], [7.648, 10.436, 22.217], [5.922, 8.85, 17.286], [9.941, 6.908, 16.875], [0.928, 3.437, 20.83], [2.401, 10.433, 22.226], [6.501, 8.682, 22.64], [0.93, 10.434, 20.843], [8.661, 3.545, 18.475], [5.285, 6.885, 14.878], [6.495, 5.186, 22.638], [10.116, 1.617, 18.964], [8.937, 5.193, 22.58], [0.874, 5.283, 17.323], [2.722, 3.774, 14.972], [6.614, 3.34, 13.515], [6.602, 1.148, 15.011], [2.4, 6.929, 22.22], [0.622, 8.729, 17.063], [1.966, 10.168, 17.452], [5.06, 1.686, 21.119], [10.08, 8.746, 18.904], [6.498, 1.692, 22.642], [7.619, 1.828, 18.442], [7.348, 10.31, 16.938], [5.068, 8.68, 21.116], [0.866, 1.703, 17.249], [6.175, 10.436, 20.832], [6.18, 8.657, 15.285], [2.4, 3.433, 22.218], [6.182, 6.931, 20.818], [4.501, 3.038, 16.794], [1.995, 7.3, 17.547], [10.078, 3.451, 17.065], [3.307, 7.06, 12.934], [2.653, 8.813, 14.753], [5.216, 2.624, 13.078], [6.897, 5.929, 14.201], [6.108, 1.628, 17.04], [4.055, 2.246, 14.09], [0.638, 6.842, 14.119], [6.855, 3.427, 16.127], [2.364, 0.903, 12.578], [7.176, 10.224, 15.27], [1.91, 3.813, 13.122], [4.472, 4.906, 15.115], [5.416, 4.0, 16.025], [2.287, 1.812, 18.676], [6.962, 2.586, 14.842]]}, "run_times": ["melt and quench of 2 cells with the learned potential PET-MAD, 64 runs (161 atoms): 1,920 to 4,810 s each on 4 vCPUs (AMD EPYC, Intel Xeon).", "r²SCAN relaxation, 128 runs (161 atoms): 111 to 1,269 s each on 16 vCPUs (AMD EPYC, Intel Xeon).", "HSE06 single point, 4 runs (161 atoms): 605 to 812 s each on 16 vCPUs (AMD EPYC, Intel Xeon)."]}